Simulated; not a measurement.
{"formula": "Ag2TeSe2", "space_group": "C2/m", "property": "plasma frequency and Fermi velocity", "method": {"name": "r²SCAN+rVV10", "program": "The DFT code and BoltzTraP2 26.3.1", "known_error": "In our tests on 28 metals, its plasma frequencies missed the measured ones by 13% in the median and were mostly too high, most of all in the magnets Fe and FeSn, at 1.7 and 2.6 times the measured."}, "notes": ["BoltzTraP2 interpolated the bands from 513 irreducible k-points. The sums over the Fermi surface are at 300 K, without spin–orbit coupling. The plasma frequency is Drude's, unscreened. All electrons are taken to have one mean free path λ, which isn't calculated. Correlations that make electrons heavier are left out."], "structure": {"cell": {"a": 8.122, "b": 3.854, "c": 7.768, "beta": 99.73}, "sites": [["Ag", "4i", 0.1648, 0, 0.5956], ["Te", "2a", 0, 0, 0], ["Se", "4i", 0.4789, 0, 0.732]], "relaxed_in": "r²SCAN+rVV10", "starting_structure": "a calculated one from the Alexandria database"}, "values": {"plasma_frequency_eV": 3.17, "rms_fermi_velocity_1e5_m_per_s": 6.61, "resistivity_times_mean_free_path_1e-16_ohm_m2": 34.3, "lowest_plasma_frequency_eV": 1.92, "highest_plasma_frequency_eV": 3.84, "resistivity_times_mean_free_path_along_best_axis_1e-16_ohm_m2": 25.7, "resistivity_times_mean_free_path_along_worst_axis_1e-16_ohm_m2": 71.5}, "ground_state": {"method": "r²SCAN+rVV10", "program": "dft", "energy_above_hull_meV_per_atom": 86, "magnetic_order": "none"}, "notes_on_the_results": {"notes": ["The plasma frequency is 3.84 eV at 3° from the normal to the ab plane, 3.41 along b and 1.92 at 3° from a, with a root mean square of 3.17. On their own k-mesh, these sums have 0.21 states per eV and atom at the Fermi level.", "The resistivity times λ is 25.7 × 10⁻¹⁶ Ω m² at 3° from the normal to the ab plane, 29.0 along b and 71.5 at 3° from a, with a harmonic mean of 34.3."]}, "run_times": {"this_property": ["r²SCAN+rVV10 single point with band energies, 3 runs (5 atoms, 384 k-points): from 8 s (bands at 165 k-points) to 9 s (bands at 320 k-points) on 16 vCPUs (AMD EPYC), summing to 26 s.", "BoltzTraP2, band interpolation and Boltzmann transport, 2 runs (5 atoms, 3 bands): 4 s (165 irreducible k-points) and 5 s (513 irreducible k-points) on 4 vCPUs (AMD EPYC).", "Together these used 7.5 vCPU-minutes."]}}